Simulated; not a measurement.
{"material": "amorphous Ge₄₀Se₆₀", "family": "infrared chalcogenide glasses", "design": {"base": "Ge", "second": "Se", "second_percent": 60, "third": null, "third_percent": 0, "fourth": null, "fourth_percent": 0}, "nominal_atomic_percent": {"Ge": 40.0, "Se": 60.0}, "method": "One cell of this glass, which learned potentials quenched from the melt and DFT then relaxed. One cell's values scatter about the glass's. The melts were cooled under a load, which was chosen to bring six trial glasses near their measured densities. So fast a quench leaves more disorder than a real glass has, and the composition may really crystallise or unmix. VASP then calculated the cells in r²SCAN+rVV10 at one k-point, without spin. A cell counts as relaxed if no force is over 0.15 eV/Å. A learned potential proposes how the ions follow a strain or a field, and directions in which it slides are pinned. That can leave one cell's modulus a fifth too high. The moduli are Voigt's averages, an upper bound. Neighbours are counted within 0.4 Å of the sum of their covalent radii but not across four-membered rings, and their means are over the atoms. The mean bond length averages each kind of bond's median. The formation energy is from the elements' crystals and molecules, whose runs had their own cutoff and k-meshes, with no correction. The electrons' responses are plain r²SCAN's. The spectrum is of independent electrons on a finer mesh, with the empty bands raised by HSE06's shift. Tauc's line is fitted where α is 100,000 to 400,000 per cm. The index is at 1550 nm, from that spectrum alone. The index leaves out the defects' absorption, below the Tauc gap or under 0.25 eV in r²SCAN. A nearly gapless cell's index can be a fifth from the others'.", "check_against_measurements": {"summary": "Against measurements on chalcogenide films and glasses, this method's mean error, and its root-mean-square error in a change, were: density 3% low and 4% (32 cases, and 1 with no value); Young's modulus 14% low and 20% (32 cases); index 7% high and 11% (18 cases); dielectric constant κ 4% high and 24% (8 cases, and 2 with no value); Tauc gap 22% low and 29% (27 cases). Over amorphous materials of all sorts, they were 1% high and 2% for 50 bond lengths, and 1% high and 13% for 53 coordination numbers. Between like materials the Tauc gap did no better than predicting no change. There were too few cases to judge dielectric constant κ. No formation energy or thermal conductivity was compared.", "properties": {"density": {"bar": "met", "least_change_taken_as_resolved": "10%"}, "Young's modulus": {"bar": "missed, with an error in a change of 20%, against a bar of 13% and 44% for predicting no change", "least_change_taken_as_resolved": "22%"}, "refractive index": {"bar": "missed, with an error in a change of 11%, against a bar of 3.5% and 22% for predicting no change", "least_change_taken_as_resolved": "13%"}, "mean bond length": {"bar": "missed, with an error in a change of 2.7% among films, against a bar of 2% and 22% for predicting no change", "least_change_taken_as_resolved": "4%"}, "mean coordination number": {"bar": "missed, with an error in a change of 13% (15% among films), against a bar of 10% and 69% for predicting no change", "least_change_taken_as_resolved": "17%"}}, "failed": {"Tauc gap, between like materials": "an error in a change of 29%, against a bar of 9% and 24% for predicting no change"}}, "atoms_in_the_cell": {"Ge": 40, "Se": 60}, "density_g_per_cm3": 4.536, "youngs_modulus_gpa": 24.637, "mean_coordination": 2.8, "mean_bond_length_angstrom": 2.41, "formation_energy_ev_per_atom": -0.175, "static_dielectric_constant": 13.719, "refractive_index": 2.882, "tauc_gap_ev": 1.209, "bulk_modulus_gpa": 18.504, "shear_modulus_gpa": 9.638, "electronic_dielectric_constant": 7.946, "hse06_gap_between_levels_at_gamma_ev": 1.46, "failures": [], "structure_from_the_learned_potential": {"cubic_cell_side_angstrom": 14.097, "positions_angstrom": {"Ge": [[4.11, 8.984, 9.073], [7.69, 12.206, 1.905], [8.915, 2.512, 11.493], [13.217, 13.72, 7.229], [4.978, 7.159, 5.87], [13.496, 3.411, 0.685], [9.67, 2.663, 6.366], [10.991, 10.026, 10.032], [1.694, 5.597, 11.936], [1.114, 7.362, 8.655], [1.061, 10.409, 0.739], [5.497, 12.176, 8.061], [8.811, 6.435, 0.647], [8.717, 4.756, 4.0], [6.129, 2.889, 9.307], [7.558, 8.713, 3.301], [12.507, 10.607, 5.281], [12.256, 12.38, 9.863], [0.796, 2.217, 11.102], [13.617, 13.271, 13.195], [0.66, 6.746, 1.13], [4.873, 1.265, 13.395], [9.326, 7.839, 12.076], [3.373, 0.328, 6.648], [2.761, 6.154, 4.087], [11.193, 12.854, 2.719], [6.991, 13.52, 10.966], [4.81, 10.026, 1.429], [9.326, 6.534, 5.744], [12.386, 2.142, 11.575], [1.608, 3.097, 5.434], [9.5, 1.755, 3.107], [4.458, 13.398, 2.547], [13.342, 13.614, 1.571], [1.734, 1.328, 8.603], [12.354, 8.196, 7.356], [10.58, 5.612, 9.053], [5.16, 4.192, 12.277], [2.35, 2.42, 3.08], [7.571, 10.096, 9.971]], "Se": [[14.078, 8.93, 5.908], [7.218, 4.491, 10.998], [13.039, 5.334, 1.978], [7.081, 0.464, 13.106], [3.419, 2.824, 7.043], [0.978, 5.128, 9.773], [11.058, 13.589, 8.112], [7.207, 8.087, 5.664], [9.612, 7.886, 2.39], [3.334, 13.934, 0.482], [13.765, 12.664, 5.217], [10.909, 3.028, 9.875], [13.948, 2.009, 7.044], [4.004, 6.249, 12.132], [9.726, 12.78, 0.839], [5.65, 7.905, 2.15], [0.949, 5.391, 5.439], [7.316, 7.657, 13.342], [5.752, 13.961, 6.568], [10.764, 9.921, 6.793], [12.782, 8.251, 9.675], [1.094, 12.252, 2.254], [0.218, 8.752, 2.25], [4.805, 13.02, 10.21], [7.687, 2.644, 4.764], [11.491, 2.667, 13.773], [2.879, 0.265, 4.149], [2.15, 8.825, 10.331], [3.133, 9.735, 13.866], [1.42, 0.065, 12.106], [0.282, 7.199, 12.932], [13.967, 1.747, 2.435], [10.899, 3.613, 4.284], [4.109, 11.187, 3.356], [10.388, 5.922, 13.019], [5.151, 3.344, 0.391], [4.29, 2.242, 11.11], [8.669, 4.813, 7.496], [8.768, 8.003, 9.727], [7.967, 1.125, 9.526], [13.784, 10.905, 12.944], [10.275, 13.974, 4.566], [3.178, 8.36, 4.902], [7.856, 10.97, 3.918], [6.665, 0.141, 2.65], [8.008, 4.484, 1.695], [4.662, 6.805, 8.197], [8.541, 11.73, 11.442], [2.776, 5.846, 1.713], [1.378, 3.497, 13.253], [12.054, 5.871, 7.026], [11.665, 13.856, 11.838], [3.817, 10.657, 7.377], [11.652, 10.558, 3.077], [6.445, 11.18, 0.186], [10.774, 9.638, 12.497], [4.836, 5.115, 4.665], [5.504, 9.5, 10.915], [0.428, 12.925, 9.029], [7.624, 11.171, 7.877]]}}, "structure_relaxed_by_dft": {"cubic_cell_side_angstrom": 14.092, "positions_angstrom": {"Ge": [[4.2, 9.022, 8.959], [7.622, 12.173, 1.918], [8.74, 2.594, 11.507], [13.235, 13.861, 7.424], [4.905, 7.146, 5.69], [13.555, 3.141, 0.75], [9.782, 2.619, 6.367], [11.142, 10.087, 10.178], [1.925, 5.58, 11.683], [1.201, 7.428, 8.517], [0.978, 10.332, 0.854], [5.577, 12.267, 8.108], [8.772, 6.35, 0.597], [8.866, 4.768, 4.0], [6.376, 2.92, 8.788], [7.533, 8.612, 3.225], [12.498, 10.695, 5.377], [12.354, 12.442, 10.085], [0.577, 2.218, 11.253], [13.56, 13.325, 13.4], [0.542, 6.519, 1.011], [4.612, 1.197, 13.002], [9.38, 7.805, 12.051], [3.344, 0.492, 6.923], [2.659, 6.0, 3.945], [11.1, 12.739, 2.749], [7.053, 13.534, 11.035], [4.747, 10.036, 1.474], [9.477, 6.536, 5.823], [12.223, 2.321, 11.928], [1.453, 2.957, 5.41], [9.49, 1.681, 3.157], [4.434, 13.425, 2.762], [13.279, 13.502, 1.777], [1.696, 1.725, 8.859], [12.416, 8.282, 7.409], [10.672, 5.588, 9.148], [5.206, 4.234, 11.782], [2.102, 2.039, 3.013], [7.694, 10.129, 9.902]], "Se": [[0.011, 9.025, 5.922], [7.313, 4.574, 10.609], [12.855, 5.243, 1.857], [7.04, 0.486, 13.12], [3.302, 3.001, 6.974], [1.005, 5.18, 9.562], [11.095, 13.52, 8.293], [7.163, 7.973, 5.574], [9.614, 7.811, 2.337], [3.288, 0.193, 0.926], [13.723, 12.769, 5.391], [10.909, 3.024, 9.989], [13.786, 2.16, 7.239], [4.17, 6.375, 11.663], [9.656, 12.774, 0.862], [5.614, 7.873, 2.049], [0.853, 5.311, 5.32], [7.336, 7.644, 13.275], [5.751, 0.09, 6.749], [10.768, 9.943, 6.869], [12.935, 8.285, 9.702], [0.956, 12.058, 2.482], [0.08, 8.55, 2.146], [4.874, 12.951, 10.289], [7.759, 2.703, 4.835], [11.192, 2.633, 14.046], [2.845, 0.124, 4.444], [2.22, 8.922, 10.189], [3.064, 9.739, 13.927], [1.373, 0.225, 12.433], [0.424, 7.073, 12.792], [13.666, 1.5, 2.88], [10.997, 3.5, 4.301], [4.07, 11.149, 3.431], [10.362, 5.82, 12.964], [5.276, 3.415, 13.967], [4.402, 2.554, 10.291], [8.838, 4.812, 7.523], [8.918, 8.028, 9.657], [8.075, 1.028, 9.526], [13.768, 10.97, 13.035], [10.155, 13.835, 4.603], [3.065, 8.257, 4.684], [7.778, 10.862, 3.879], [6.684, 0.073, 2.834], [7.956, 4.46, 1.756], [4.59, 6.82, 8.034], [8.594, 11.695, 11.467], [2.676, 5.61, 1.6], [1.933, 3.513, 12.79], [12.013, 5.971, 6.994], [11.639, 13.929, 12.007], [3.969, 10.717, 7.279], [11.54, 10.467, 3.228], [6.297, 11.269, 0.19], [10.891, 9.533, 12.587], [4.788, 5.074, 4.549], [5.626, 9.477, 10.801], [0.491, 13.106, 9.223], [7.713, 11.265, 7.835]]}}, "run_times": ["melt and quench on a learned NEP in LAMMPS, and an anneal on PET-MAD-S 1.6, 6 runs (100 atoms): 774 to 871 s each on 4 vCPUs (AMD EPYC, Intel Xeon).", "r²SCAN+rVV10 relaxation in VASP, 6 runs (100 atoms): 410 to 1,213 s each on 16 vCPUs (AMD EPYC, Intel Xeon).", "r²SCAN response to a field in VASP, 4 runs (100 atoms): 909 to 3,490 s each on 16 vCPUs (AMD EPYC, Intel Xeon).", "r²SCAN+rVV10 force constants in VASP, 4 runs (100 atoms): 427 to 742 s each on 16 vCPUs (AMD EPYC, Intel Xeon).", "r²SCAN+rVV10 elastic constants in VASP, 6 runs (100 atoms): 644 to 2,364 s each on 16 vCPUs (AMD EPYC, Intel Xeon).", "HSE06 levels in VASP, 4 runs (100 atoms): 181 to 262 s each on 16 vCPUs (AMD EPYC, Intel Xeon).", "r²SCAN optical spectrum in VASP, 4 runs (100 atoms): 479 to 641 s each on 16 vCPUs (AMD EPYC, Intel Xeon)."]}